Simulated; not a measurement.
{"formula": "HgNpGe2O8", "space_group": "C2/m", "property": "magnetic ground state among collinear orders", "method": {"name": "r²SCAN", "program": "dft", "known_error": "On compounds of Ce, Yb and the actinides in our tests, it told rightly whether a magnet has a net moment or is an antiferromagnet in 29 of 41, and gave moments to 30 of 43 that have no magnetic order."}, "notes": ["The moments are spins alone, and a site's is that within a sphere whose radius is about 0.4 of its atom's shortest bond.", "A label such as O1 counts that element's sites, in the structure's order.", "The values with spin–orbit coupling rest on a further run, with no atom moved and the spins started along c. All the others leave it out. A small change in an actinide's spin doesn't show that the coupling matters little.", "A partly filled 5f shell has several states in r²SCAN, and a calculation can end in one that is up to 0.1 eV per atom above the lowest, with another gap and another ranking of the magnetic orders.", "The moments on neptunium are the spins alone, without the orbital moment, which opposes the spin and is usually as large or larger. The real moments on neptunium, and their order, may be quite different, or they may vanish.", "r²SCAN puts the filled 5f levels of neptunium too high and the empty ones too low, so the real gap may be much wider than r²SCAN's, as it was by 1.5 to 2 eV in our tests of three dioxides.", "With spin–orbit coupling a gap in r²SCAN is usually too narrow, so it needn't be nearer the real one than the gap without."], "caution": "Some of these results are doubtful; see the notes after them.", "structure": {"cell": {"a": 8.972, "b": 5.765, "c": 7.879, "beta": 100.2}, "sites": [["Hg", "2a", 0, 0, 0], ["Np", "2c", 0, 0, 0.5], ["Ge", "4i", 0.3219, 0, 0.277], ["O", "4i", 0.2106, 0, 0.4412], ["O", "4i", 0.2245, 0, 0.0688], ["O", "8j", 0.0598, 0.2541, 0.6871]], "relaxed_in": "r²SCAN", "starting_structure": "a calculated one from the Alexandria database"}, "values": {"magnetic_order": "antiferromagnetic", "kind_of_order_is_decided_in_this_method": true, "net_moment_μB_per_formula_unit": 0.0, "site_moments_μB": {"Np": [1.0, -1.0], "O1": [0.03, -0.03], "O3": [0.03, -0.03]}, "with_spin_orbit": {"sizes_of_spin_moments_μB": {"Np": 0.92}}, "without_it_on_the_same_k_points": {"sizes_of_spin_moments_μB": {"Np": 1.0}}, "list_of_orders": [{"order": "the ground state's order (spins opposed in half of the Np–Np pairs at 5.33 Å and all at 7.88 Å)", "energy_meV_per_magnetic_atom": -0.6}, {"order": "spins opposed in half of the Np–Np pairs at 5.33 Å and none at 7.88 Å", "energy_meV_per_magnetic_atom": -0.6}, {"order": "spins opposed in none of the Np–Np pairs at 5.33 Å and all at 7.88 Å", "energy_meV_per_magnetic_atom": 0.0}, {"order": "parallel spins", "energy_meV_per_magnetic_atom": 0}, {"order": "spins opposed in all of the Np–Np pairs at 5.33 Å and none at 7.88 Å", "energy_meV_per_magnetic_atom": 0.5}]}, "ground_state": {"method": "r²SCAN", "program": "dft", "energy_above_hull_meV_per_atom": 99}, "notes_on_the_results": {"notes": ["By their coarse meshes of k-points, the list's energies can be several meV off.", "Spins are opposed in half of the Np–Np pairs at 5.33 Å and in all at 5.76 Å. The spins form alternating (1 1 −1) layers, 4.3 Å apart.", "This is the lowest state found from seven collinear starts. The list's distances and energies, per Np, are from rougher runs with fewer k-points, on the structure relaxed from parallel spins. With the full k-points, and relaxed only where that promised a gain, this state lies 0.6 meV per Np below parallel spins. Relaxing this order promised next to no gain, so its structure is the one to which the parallel start relaxed. The list leaves out further states, from +0.6 up."]}}